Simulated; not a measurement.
{"formula": "MnPd2Zn", "space_group": "I4/mmm", "property": "relaxed structure and formation energy", "method": {"name": "r²SCAN", "program": "dft", "known_error": "On magnetic metals in our tests, it missed measured formation enthalpies by 0.08 eV per atom and volumes by 2% on average. Its competing phases and elements may have used any of our builds. Put on one zero, their energies agreed within 0.13 meV per atom in nine of ten, but about one magnetic run in fifty ended in another state."}, "notes": ["A learned potential took the relaxation's first steps, and DFT finished it. No distortion of lower symmetry was looked for, except any that an order of spins or orbitals brings, so the crystal may be unstable against one.", "The hull is built from a list of measured and predicted phases of these elements, in the same method. Most of those were relaxed by a learned potential and then loosely by DFT, which in a few left the potential's cell as it was.", "In our tests the cohesive energies of 22 transition metals missed by 0.4 eV per atom on average, and a compound carries its elements' errors in proportion.", "The states at the Fermi level are averaged over about 0.1 eV.", "The formation energy is relative to antiferromagnetic δ-Mn (lower in r²SCAN than its usual form), fcc Pd (ferromagnetic in r²SCAN, unlike the real metal; the moments lower that metal by about 10 meV per Pd atom) and hcp Zn.", "r²SCAN can give a metal moments that are too large, or that the real one lacks, and can choose the wrong order."], "caution": "Some of these results are doubtful; see the notes after them.", "structure": {"cell": {"a": 4.063, "c": 6.955}, "sites": [["Mn", "2a", 0, 0, 0], ["Pd", "4d", 0, 0.5, 0.25], ["Zn", "2b", 0, 0, 0.5]], "relaxed_in": "r²SCAN", "before_relaxation": {"source": "a calculated one from the Materials Project", "space_group": "Fm-3m", "cell": {"a": 6.14}, "sites": [["Mn", "4a", 0, 0, 0], ["Pd", "8c", 0.25, 0.25, 0.25], ["Zn", "4b", 0.5, 0.5, 0.5]]}}, "values": {"formation_energy_eV_per_atom": -0.566, "energy_above_hull_meV_per_atom": 4, "cohesive_energy_eV_per_atom": 3.79, "band_gap_eV": 0.0, "states_at_fermi_level_per_eV_per_atom": 0.15, "unenhanced_sommerfeld_coefficient_mJ_per_K2_per_mol_of_atoms": 0.36, "density_g_per_cm3": 9.64, "volume_Å3_per_atom": 14.35, "magnetic_order": "antiferromagnetic", "kind_of_order_is_decided_in_this_method": true, "net_moment_μB_per_formula_unit": 0.0, "dimensions_of_bonding": 3, "is_polar": false, "nearest_neighbours_Å": {"Mn–Pd": 2.67, "Pd–Zn": 2.67}, "neighbours": {"Mn": "8 Pd at 2.67 Å and 4 Zn at 2.87 Å [cuboctahedron]", "Pd": "4 Mn at 2.67 Å, 4 Zn at 2.67 Å and 4 Pd at 2.87 Å [cuboctahedron]", "Zn": "8 Pd at 2.67 Å and 4 Mn at 2.87 Å [cuboctahedron]"}, "lowest_mixture_of_other_formulas": [{"formula": "MnPd", "space_group": "P4/mmm", "share_of_atoms": 0.5, "formation_energy_eV_per_atom": -0.544, "structure_is_from": "the Materials Project"}, {"formula": "PdZn", "space_group": "P4/mmm", "share_of_atoms": 0.5, "formation_energy_eV_per_atom": -0.596, "structure_is_from": "the Materials Project"}], "energy_above_that_mixture_meV_per_atom": 4}, "notes_on_the_results": {"notes": ["The crystal's relaxation began in space group Fm-3m with 4 atoms in the primitive cell, and didn't keep that symmetry.", "No other structure of this formula was found to lie lower.", "Against the structure on which the magnetic orders were first compared, the lowest one's relaxation strains the crystal by up to 12.5%.", "Its electrons could fill whole bands, but these overlap the next by at least 1.59 eV."]}, "run_times": {"relaxation_and_ground_state": ["r²SCAN single point, 6 runs (spin-polarised): from 6 s (4 atoms, 6×6×6 k-mesh) to 40 s (8 atoms, 512 k-points, light settings) on 4 vCPUs (Intel Xeon), summing to 1.7 min.", "r²SCAN single point, 4 runs (spin-polarised): from 9 s to 32 s (both of those: 8 atoms, 2,048 k-points) on 16 vCPUs, summing to 70 s.", "r²SCAN relaxation (4 atoms, 9×9×9 k-mesh, spin-polarised, 5 steps): 18 s on 4 vCPUs (Intel Xeon).", "r²SCAN relaxation, 5 runs (spin-polarised): from 6 s (4 atoms, 15×15×15 k-mesh, 4 steps) to 21 s (8 atoms, 384 k-points, 6 steps) on 16 vCPUs, summing to 56 s.", "r²SCAN single point with band energies (8 atoms, 2,048 k-points, bands at 175 k-points, spin-polarised): 12 s on 16 vCPUs (AMD EPYC).", "Together these used 45 vCPU-minutes."]}}